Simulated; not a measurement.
{"formula": "VRh2Al3", "space_group": "P4/mmm", "property": "magnetic moments under pressure", "method": {"name": "r²SCAN, from cells of slightly less and more volume with the shape and atoms relaxed, at 0 K", "program": "dft", "known_error": "In our tests of r²SCAN on three strongly magnetic metals, the net moment's fall with pressure was within 12% of the measured one in two of them, but three times too small in YFe₂, and in 29 crystals whose d ln m/d ln V was 1 or more, another meta-GGA found no magnetic order in half, and typically differed by a factor of two in the rest."}, "caution": "The crystal's structure or ground state is in some doubt; see the notes after the results.", "structure": {"cell": {"a": 2.977, "c": 9.275}, "sites": [["V", "1a", 0, 0, 0], ["Rh", "2g", 0, 0, 0.3385], ["Al", "1d", 0.5, 0.5, 0.5], ["Al", "2h", 0.5, 0.5, 0.1792]], "relaxed_in": "r²SCAN", "starting_structure": "a calculated one from the Alexandria database"}, "values": {"log_moment_slope_with_log_volume": 1.46, "hydrostatic_bulk_modulus_GPa": 171}, "ground_state": {"method": "r²SCAN", "program": "dft", "energy_above_hull_meV_per_atom": 53, "magnetic_order": "antiferromagnetic"}, "notes_on_the_results": {"notes": ["With 2% less and more volume (steps of 0.02 in ln V), and the shape and atoms relaxed, in the same magnetic order, the pressure changes by +3.59 and −3.24 GPa, which is a bulk modulus of 171 GPa. Each 1% of volume changes a by 0.30% and c by 0.40%.", "The integral of the spin density's size, which is 0.45 μB per atom, changes by −2.78% when squeezed and by +3.07% when stretched, so d ln m/d ln V is 1.46.", "The remaining notes are on the crystal's structure and ground state.", "Only some starts reach its moments, and DFT often gives such a metal moments that the real one lacks, so this one's may not be real."]}, "run_times": {"this_property": ["r²SCAN relaxation in a fixed cell, 7 runs (12 atoms, 576 k-points, spin-polarised): from 7 s (1 step) to 17 s (3 steps) on 16 vCPUs (AMD EPYC), summing to 92 s."]}}